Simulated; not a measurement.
{"stack_from_the_bottom_up": "C54 TiSi2(001) | about 3 N atoms per nm² | C54 TiSi2(001)", "subject": "The electrical resistance and the adhesion of a join that holds foreign atoms, such as an etch, a precursor or the air leaves, as at the floor of a via in a chip's wiring.", "series": ["Conductors on both sides of about 3 N atoms per nm² (what changes is the conductor)", "N between two crystals of C54 TiSi2(001) (what changes is its amount)", "About 3 foreign atoms per nm² between two crystals of C54 TiSi2(001) (what changes is their element)"], "method": {"structure": "Plane-wave PAW r²SCAN in our DFT code, at 0 K, with a smooth cutoff centred on 510 eV and no spin–orbit coupling. The slab has 92 atoms and 59 Å², with vacuum beyond it and a dipole correction. Its crystals share one plane lattice, at which each bulk was relaxed along the normal. Each lead's outer planes keep that bulk's spacing, and the upper ones move as one block. The rest was relaxed with 12 k-points in the plane and 0.2 eV of Gaussian smearing, without spin.", "search": "The learned potentials PET-MAD-XS and PET-MAD proposed forms, in 765 relaxations and short anneals. Those varied each crystal's translation and twin, the foreign atoms' places, those of a compound's unlike atoms, and the number of each lead's atoms at its face (by whole formula units), which come from or go to its bulk. 4 of 4 independent searches ended within 0.01 J/m² of PET-MAD's lowest. r²SCAN relaxed 12 forms, and the lowest that kept both leads' crystals whole is given. The faces, their orientation and the repeat were chosen, and the foreign atoms were kept at the join and from forming a gas's molecules, so their loss wasn't tried.", "resistance": "Landauer transmission at zero bias between two semi-infinite perfect crystals, from plane-wave PAW DFT in our DFT code, in r²SCAN, PBEsol and LAK (the meta-GGA of Lebeda, Aschebrock and Kümmel), all on one structure. The junction's potential comes from a slab of 191 atoms, with about 15 Å or more of each crystal, k-points that span 38 Å or more, a Gaussian smearing of 0.1 eV and no search for lower electronic states. Each crystal's potential comes from a bulk run of its own. The plane waves fade out smoothly around 510 eV in r²SCAN, 480 eV in PBEsol and 570 eV in LAK. The conductance per area, G, is averaged over the electrons' energies at 300 K, with the atoms at rest, and is summed over 100 inequivalent k-points in r²SCAN, on a fixed mesh of 14×14. With G₁ and G₂ the perfect crystals' ballistic conductances, the specific resistance is 1/G − (1/G₁ + 1/G₂)/2, a formula that takes the arriving electrons' directions to be randomised. 1 fΩ m² is 10⁻¹⁵ Ω m².", "adhesion": "The work of separation is the least that was found for a cut at the join, with the foreign atoms free to take any place on either face, so a fast crack may need more. The leads' atoms only relax after each such move, though that can rebuild a face. None comes from or goes to the bulk on parting, so the faces keep any vacancies of the join. The potentials relaxed 694 partings, and r²SCAN their best 6. Those came from two independent searches, whose works agreed within 0.01 J/m². They tried other places for the foreign atoms only in cuts that ran among them or within about a plane of the nearest, though then from any depth, and only relaxed the other cuts. Each half keeps the stack's plane lattice, and was shaken and relaxed by r²SCAN, with no other search for reconstructions. The energies are single points with 28 k-points and 0.15 eV of smearing, extrapolated to none, each with a search for lower electronic states, which tries other magnetic orders in r²SCAN only. PBEsol and RPBE use r²SCAN's structures, scaled evenly to their own mean volume of the two leads."}, "checks_and_errors": {"resistance": "This method missed its lab check. On sharp joins of 27 pairs of elemental metals, the main method differed from the resistances measured in cold, mostly sputtered multilayers by a factor of 1.8 on average, with 16 too high, and several off by over threefold. A magnet counted by a quarter of the sum of its two spins' resistances. Without the 4 pairs that mix most in those samples the mean factor was 1.6. Where two pairs' measurements differ by over 75%, it ordered them rightly 83% of the time. Through a layer of h-BN it was many orders of magnitude under the one measurement, whose transferred sheet may not have been in clean contact. We found no usable measurement for a conducting liner, a residue or a compound's join. As a second code, SIESTA with TBtrans repeated 88 of our smaller junctions in PBEsol, on the same structures and by the same formula. Of those, 53 had a liner or residue, and 81 were drawn at random. It gave no result on 2 more. It hadn't finished 2 more. Our DFT code's whole resistance differed from SIESTA's by a median 1.9%, and by at most 17%.", "adhesion": "Works of adhesion missed our lab check, on 12 similar pairs, nearly all with Cu. Clean cells at 0 K differed from the measurements, most of which were made hot, by 99% of their size on average (10 too high).", "our_tests_of_these_stacks": "In 12 stacks, longer leads with refined k-points moved the resistance by under 4%, but by 9% through graphene. In eight, denser k-points moved the work by under 1%. The structure is far less sure. Nearly tied forms have differed twofold in resistance. In ten such joins a repeat of 1.6 to 2 times the area, with nearly the same amount, changed the resistance by a median 11% and by up to 33%. It changed the work by a median 11% and by up to 43%, except that the weakest join's doubled. Those changes include any misses of the searches. In 12 drawn at random, a search of twice the effort from another seed ended over 0.01 J/m² lower twice and higher twice, by up to 0.09 J/m² (about 4% of a typical work). ", "limits": "A join with foreign atoms is in the lowest form that was found with the conductors' faces free to rearrange, and not as a process would leave it. Leads of one conductor are aligned or twinned, so their clean join has no ordinary grain boundary and little or no resistance, whereas two conductors' has its own. The repeat is too small for wide islands. Semilocal functionals can make an oxide or a halide conduct too well."}, "layers_in_r²SCAN": {"lower TiSi2": {"crystal": "C54", "axes_of_its_indices_A": [4.8, 8.2, 8.5], "surface_cells": 3, "principal_strains_in_the_plane_percent": [0.0, 0.0], "strain_along_the_normal_percent": 0.0}, "N": {"atoms": {"N": 2}, "atoms_per_nm2": 3.4, "range_of_their_heights_A": 1.31}, "upper TiSi2": {"crystal": "C54", "axes_of_its_indices_A": [4.8, 8.2, 8.5], "surface_cells": 3, "principal_strains_in_the_plane_percent": [0.0, 0.0], "strain_along_the_normal_percent": 0.0, "least_angle_between_its_closest_rows_and_those_of_the_crystal_below_deg": 0}, "the_conductor's_atoms_at_the_join_beyond_two_perfect_faces": 0}, "resistance": {"by_method": {"r²SCAN": {"specific_resistance_fOhm_m2": 1.23, "conductance_per_fOhm_m2": 0.3244, "perfect_crystal's_ballistic_conductance_per_fOhm_m2": 0.539, "percent_of_channels_reflected": 39.8, "change_in_the_resistance_on_every_other_k_point_percent": 2.9}, "PBEsol": {"specific_resistance_fOhm_m2": 1.22, "conductance_per_fOhm_m2": 0.3244, "perfect_crystal's_ballistic_conductance_per_fOhm_m2": 0.538, "percent_of_channels_reflected": 39.7, "change_in_the_resistance_on_every_other_k_point_percent": 0.1}, "LAK": {"specific_resistance_fOhm_m2": 1.2, "conductance_per_fOhm_m2": 0.3283, "perfect_crystal's_ballistic_conductance_per_fOhm_m2": 0.543, "percent_of_channels_reflected": 39.5, "change_in_the_resistance_on_every_other_k_point_percent": 4.3}}, "range_across_methods_as_percent_of_their_mean": 1.9, "what_it_adds_to_a_via_of_10_by_10_nm_in_r²SCAN_ohm": 12.3}, "adhesion": {"the weakest cut": {"work_of_separation_J_m2": {"r²SCAN": 2.86, "PBEsol": 3.15, "RPBE": 2.38}, "N_atoms_on_each_half": {"lower": 1, "upper": 1}, "outer_layers_of_each_relaxed_half_ending_at_its_face": {"lower": "6 Si + 3 Ti / 6 Si + 3 Ti / 1 N", "upper": "6 Si + 3 Ti / 6 Si + 3 Ti / 1 N"}, "work_functions_of_the_parted_faces_in_r²SCAN_eV": {"lower half": 4.01, "upper half": 4.01}}}, "other_low_forms": [{"r²SCAN_energy_over_the_given_form_J_m2": 0.013, "r²SCAN_specific_resistance_fOhm_m2": 1.53}, {"r²SCAN_energy_over_the_given_form_J_m2": 0.021, "r²SCAN_specific_resistance_fOhm_m2": 1.36}], "with_copper_for_comparison": {"Cu(111) | about 3 N atoms per nm² | Cu(111)": {"specific_resistance_fOhm_m2": {"r²SCAN": 0.542, "PBEsol": 0.532, "LAK": 0.56}, "work_of_separation_J_m2": {"r²SCAN": 2.88, "PBEsol": 3.02, "RPBE": 1.98}}}, "bonds_and_charges_in_r²SCAN": {"N": {"its_atoms": {"N": {"atoms": 2, "mean_bader_charge_e": -2.22}}, "their_neighbours": {"N-N": {"shortest_A": 2.71}, "N-Si": {"shortest_A": 1.74, "within_2.18_A": {"for_each_atom": 2.0, "mean_A": 1.74}}, "N-Ti": {"shortest_A": 1.95, "within_2.59_A": {"for_each_atom": 3.0, "mean_A": 2.21}}}, "the_leads'_atoms_that_it_touches_beyond_that_range": {"Si": {"atoms": 4, "mean_bader_charge_e": 0.38}, "Ti": {"atoms": 4, "mean_bader_charge_e": 1.38}}}, "the leads' deeper relaxed planes": {"lower TiSi2": {"Si": {"atoms": 12, "mean_bader_charge_e": -0.62}, "Ti": {"atoms": 6, "mean_bader_charge_e": 1.24}}, "upper TiSi2": {"Ti": {"atoms": 6, "mean_bader_charge_e": 1.24}, "Si": {"atoms": 12, "mean_bader_charge_e": -0.62}}}, "net_bader_charge_e_per_nm2": {"N": -7.5}}, "notes": ["From the bottom up, the repeat's layers of atoms around the N are 6 Si + 3 Ti / 6 Si + 3 Ti + 1 N (over 0.7 Å) / 6 Si + 3 Ti + 1 N (over 0.7 Å) / 6 Si + 3 Ti, with 2.2, 2.3 and 2.2 Å between their mean heights. The plane there that the fewest bonds between the leads' atoms cross has 69% as many as in the lower crystal, counting a bond as fading from 2.62 to 2.93 Å."], "structure": {"about": "The relaxed slab. Its first 18 atoms and its next 18 are perfect crystal, which the lower and the upper lead continue.", "cell_A": [[8.2279, 0.0, 0.0], [-4.114, 7.1682, 0.0], [0.0, 0.0, 33.0]], "atoms_A": [["Si", 2.777, 4.779, 8.63], ["Si", -1.337, 2.389, 8.63], ["Si", 2.777, 0.0, 8.63], ["Si", 1.337, 2.389, 8.63], ["Si", 5.451, 0.0, 8.63], ["Si", 5.451, 4.779, 8.63], ["Ti", 0.0, 4.779, 8.63], ["Ti", 4.114, 2.389, 8.63], ["Ti", 0.0, 0.0, 8.63], ["Si", 3.394, 3.584, 6.5], ["Si", 7.508, 1.195, 6.5], ["Si", -0.72, 5.973, 6.5], ["Si", 0.72, 3.584, 6.5], ["Si", 4.834, 1.195, 6.5], ["Si", -3.394, 5.973, 6.5], ["Ti", 2.057, 5.973, 6.5], ["Ti", -2.057, 3.584, 6.5], ["Ti", 2.057, 1.195, 6.5], ["Ti", 2.072, 1.223, 23.851], ["Ti", 2.072, 6.002, 23.851], ["Ti", -2.042, 3.612, 23.851], ["Si", -3.379, 6.002, 23.851], ["Si", 0.735, 3.612, 23.851], ["Si", 4.849, 1.223, 23.851], ["Si", -0.705, 6.002, 23.851], ["Si", 3.409, 3.612, 23.851], ["Si", -0.705, 1.223, 23.851], ["Ti", 0.015, 0.028, 25.982], ["Ti", 0.015, 4.807, 25.982], ["Ti", 4.129, 2.418, 25.982], ["Si", -2.762, 4.807, 25.982], ["Si", 1.352, 2.418, 25.982], ["Si", 5.466, 0.028, 25.982], ["Si", 2.792, 0.028, 25.982], ["Si", 2.792, 4.807, 25.982], ["Si", -1.322, 2.418, 25.982], ["Si", -0.924, 6.095, 14.906], ["Si", 3.365, 3.605, 15.145], ["Si", 7.479, 1.151, 15.104], ["Si", -3.414, 5.991, 15.126], ["Si", 0.907, 3.467, 14.902], ["Si", 4.859, 1.171, 15.126], ["Ti", 2.058, 1.198, 15.161], ["Ti", 1.944, 5.92, 15.14], ["Ti", -1.957, 3.611, 14.945], ["Si", 2.807, 2.388, 12.949], ["Si", 2.775, 7.14, 12.959], ["Si", -1.323, 4.796, 12.801], ["Si", 1.305, 0.011, 12.936], ["Si", 1.352, 4.796, 12.857], ["Si", 5.424, 2.377, 12.9], ["Ti", -0.023, 2.364, 12.895], ["Ti", 4.122, 0.032, 12.9], ["Ti", 4.125, 4.772, 12.946], ["Si", 3.369, 1.201, 10.779], ["Si", 3.389, 5.973, 10.796], ["Si", -0.711, 3.58, 10.751], ["Si", 0.739, 1.195, 10.78], ["Si", 0.712, 5.975, 10.764], ["Si", 4.84, 3.581, 10.785], ["Ti", 2.067, 3.577, 10.774], ["Ti", 6.173, 1.184, 10.788], ["Ti", -2.071, 5.991, 10.758], ["Ti", -0.085, 4.78, 17.536], ["Ti", 4.242, 2.471, 17.341], ["Ti", 0.014, 0.024, 17.32], ["Si", 1.372, 2.4, 17.355], ["Si", 5.441, 0.052, 17.355], ["Si", 5.279, 4.924, 17.579], ["Si", 2.821, 4.786, 17.337], ["Si", -1.118, 2.296, 17.575], ["Si", 2.821, 0.071, 17.377], ["Ti", 2.061, 3.619, 19.535], ["Ti", 6.178, 1.191, 19.581], ["Ti", -2.019, 6.027, 19.586], ["Si", 0.766, 1.212, 19.546], ["Si", 0.762, 6.014, 19.581], ["Si", 4.834, 3.595, 19.625], ["Si", 3.411, 1.25, 19.522], ["Si", 3.379, 6.003, 19.532], ["Si", -0.719, 3.595, 19.68], ["Ti", 0.029, 2.4, 21.723], ["Ti", 4.126, 0.039, 21.694], ["Ti", 4.119, 4.814, 21.707], ["Si", 1.333, 0.027, 21.701], ["Si", 1.346, 4.81, 21.696], ["Si", 5.474, 2.416, 21.718], ["Si", 2.797, 2.418, 21.685], ["Si", 6.931, 0.021, 21.702], ["Si", -1.331, 4.811, 21.731], ["N", 0.004, 4.788, 15.586], ["N", -2.047, 3.603, 16.895]]}, "run_times": ["r²SCAN relaxation of a bulk crystal, in our DFT code (6 atoms): 27 s on 8 vCPUs (AMD EPYC).", "r²SCAN relaxation of the bulk crystals on their common plane lattice, in our DFT code (6 atoms): 45 s on 16 vCPUs (AMD EPYC).", "search for the stack's forms with the learned potentials PET-MAD-XS and PET-MAD, 4 runs (92 atoms): 787 to 1,157 s each on 16 vCPUs (AMD EPYC, Intel Xeon).", "r²SCAN relaxation of the stack, in our DFT code, 12 runs (92 atoms): 125 to 412 s each on 16 vCPUs (AMD EPYC, AMD EPYC 9755, Intel Xeon, Intel Xeon 6975P-C).", "r²SCAN single point, in our DFT code, 5 runs (46 to 92 atoms): 483 to 1,874 s each on 16 vCPUs (Intel Xeon, Intel Xeon 6975P-C, Intel Xeon Platinum 8488C).", "search for the weakest cut with the learned potentials PET-MAD-XS and PET-MAD, 2 runs (92 atoms): 152 to 193 s each on 16 vCPUs (AMD EPYC, Intel Xeon).", "r²SCAN relaxation of one of the parted halves, in our DFT code, 12 runs (38 to 54 atoms): 41 to 173 s each on 16 vCPUs (AMD EPYC, AMD EPYC 9755, Intel Xeon, Intel Xeon 6975P-C, Intel Xeon Platinum 8375C).", "PBEsol relaxation of a bulk crystal, in our DFT code (6 atoms): 28 s on 16 vCPUs (AMD EPYC).", "PBEsol single point, in our DFT code, 3 runs (46 to 92 atoms): 141 to 292 s each on 16 vCPUs (AMD EPYC, Intel Xeon).", "RPBE relaxation of a bulk crystal, in our DFT code (6 atoms): 38 s on 16 vCPUs (AMD EPYC).", "RPBE single point, in our DFT code, 3 runs (46 to 92 atoms): 149 to 720 s each on 16 vCPUs (AMD EPYC, AMD EPYC 9755, Intel Xeon).", "r²SCAN transmission in our DFT code, 3 runs (191 atoms): 73 to 77 s each on one H100.", "PBEsol transmission in our DFT code (191 atoms): 117 s on one H100.", "LAK transmission in our DFT code (191 atoms): 139 s on one H100."]}